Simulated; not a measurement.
{"formula": "Ti3RuCu2", "space_group": "P4/mmm", "property": "Mössbauer parameters", "of": {"nucleus": "99Ru"}, "method": {"name": "r²SCAN", "program": "dft", "known_error": "In our tests its isomer shifts missed 11 measured ones by 0.06 mm/s on average, of a range of 1.9."}, "notes": ["The parameters are for atoms at rest. Velocities are for the γ ray of 89.4 keV. The coupling is eQVzz, for the excited level's tabulated quadrupole moment Q of +231 mb (Stone, IAEA, INDC(NDS)-0833, 2021).", "The hyperfine field rests on the calculated magnetic order, leaves out its orbital and dipolar parts, which can be as large, and isn't given as a value. In our tests on two oxides, with parallel spins, it was 0.9 and 2.9 times the measured one.", "The isomer shift is against Ru metal, from the density at the nucleus by a straight line that is fitted to the measured shifts of 11 sites. Four of those are complex ions, which we calculated in salts of our own choice. We haven't compared this nucleus's calculated couplings with measured ones.", "The gradients are those of the magnetic state, whose order, uneven filling of the orbitals or slight distortion can give a site a gradient or an asymmetry that the structure's symmetry forbids.", "The remaining notes are on the crystal's structure and ground state.", "r²SCAN can give a metal moments that are too large, or that the real one lacks, and can choose the wrong order."], "caution": "The crystal's structure or ground state is in some doubt; see the notes after the results.", "values": {"sites": {"Ru": {"isomer_shift_mm_per_s": 0.08, "quadrupole_coupling_mm_per_s": -0.04, "Vzz_1e21_V_per_m2": -0.58, "asymmetry": 0, "Vzz_axis": "along c (towards a neighbouring Cu)", "contact_hyperfine_field_T": null}}}, "structure": {"cell": {"a": 3.072, "c": 9.137}, "sites": [["Ti", "1a", 0, 0, 0], ["Ti", "2g", 0, 0, 0.3334], ["Ru", "1d", 0.5, 0.5, 0.5], ["Cu", "2h", 0.5, 0.5, 0.1753]], "relaxed_in": "r²SCAN", "starting_structure": "a calculated one from the Alexandria database"}, "ground_state": {"method": "r²SCAN", "program": "dft", "energy_above_hull_meV_per_atom": 56, "magnetic_order": "ferromagnetic", "kind_of_order_is_decided_in_this_method": false}, "notes_on_the_results": {"notes": ["At Ru the calculation gives a contact hyperfine field of +3.6 T, counted as positive along the crystal's net spin moment.", "By Löwdin's projections, Ru's d orbitals hold 7.44 electrons, and dxy + dx²−y² − (dxz + dyz)/2 − dz² is −0.02, with z along the axis of Vzz. These counts move charge from anions to cations, so they compare only between sites with like neighbours, and to about 0.03 electron. A positive imbalance makes Vzz more positive, but uneven p orbitals, which aren't counted, often outweigh it.", "The remaining notes are on the crystal's structure and ground state.", "The magnetic order is undecided, since the lowest states are too close to rank with confidence."]}, "run_times": {"this_property": ["r²SCAN single point with electric field gradients, 2 runs (6 atoms, spin-polarised): 28 s (2,250 k-points) and 46 s (4,332 k-points) on 16 vCPUs (AMD EPYC).", "r²SCAN single point (6 atoms, 1,024 k-points, spin-polarised): 41 s on 4 vCPUs (AMD EPYC).", "Together these used 22 vCPU-minutes."]}}